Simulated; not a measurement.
{"formula": "SrRh", "space_group": "Pnma", "property": "orbital make-up of the electronic states", "method": {"name": "r²SCAN, with Löwdin's projections of the states", "program": "our DFT code", "known_error": "In our tests on 61 crystals, our DFT code and VASP agreed within 0.05 eV on a centre and 1 point on a share nine times in ten, but another choice of orbitals often changes a share by 10 to 60% of itself, and typically moves a centre by 0.1 eV, or by 0.3 for an early metal's d and 0.7 for a metal's p."}, "notes": ["Our DFT code projects the states on free atoms' orbitals, made orthogonal by Löwdin's method, and our own script averages over energy, so counts and shares are approximate.", "A shell's centre is the mean energy of the middle 80% of its filled states, over all its element's atoms, and its marks are the means around their 10% and 90% points. Its count includes its share of the bonds, so a formally empty shell has one too.", "Energies are from the Fermi level, and states are counted down to −12 eV. A shell may have gaps between its marks, so its centre is a mean and needn't be a level. Weight in a distant band can pull a mark far out, and the centre too.", "Densities of states are of both spins, and are converged to about 5%, except beside narrow peaks and in dips. Those at the Fermi level are averaged over about 0.1 eV, so beside a steep edge they take in its tail.", "The rest of the states lies in shells that aren't named, such as most elements' outer s, or in no orbital, as between the atoms. Most metals' empty p shells aren't projected on, so their neighbours' counts and shares take in part of that weight.", "The empty d shell of Sr is projected on for the shares, and not for the counts.", "The d shell of Sr is wide enough to take in part of the neighbours' states, so its weight at the Fermi level can be too high."], "caution": "The crystal's structure or ground state is in some doubt; see the notes after the results.", "structure": {"cell": {"a": 8.5, "b": 4.511, "c": 5.717}, "sites": [["Sr", "4c", 0.1797, 0.25, 0.0913], ["Rh", "4c", 0.0218, 0.25, 0.5698]], "relaxed_in": "r²SCAN", "starting_structure": "a calculated one, made by putting other elements into a structure from the Materials Project or the Crystallography Open Database and relaxing it with the learned potential PET-OMat"}, "values": {"filled_shells": {"Rh 4d": {"electrons_per_atom": 8.7, "centre_eV": -2.09, "lower_mark_eV": -3.7, "upper_mark_eV": -0.7}}, "states_at_the_fermi_level_per_eV_per_atom": 0.46, "mean_states_per_eV_per_atom_in_ranges_from_the_fermi_level": {"−1.5 to 0 eV": 1.22, "−0.3 to 0 eV": 0.7, "0 to 0.3 eV": 0.47, "0 to 1.5 eV": 0.58}, "shares_at_the_fermi_level_percent": {"Rh 4d": 65, "Sr 4d": 18, "the rest": 16}, "states_at_the_fermi_level_per_eV_per_atom_of_its_element": {"Sr 4d": 0.17, "Rh 4d": 0.59}}, "ground_state": {"method": "r²SCAN", "program": "our DFT code", "energy_above_hull_meV_per_atom": 2, "magnetic_order": "antiferromagnetic", "kind_of_order_is_decided_in_this_method": false}, "notes_on_the_results": {"notes": ["Within 1.5 eV of the Fermi level the density of states, per eV and atom and averaged over about 0.1 eV, is highest (2.28) at −1.40 eV. It stays above half of that from −2.53 to −0.98 eV, which reaches beyond those 1.5 eV. Within 1.5 eV of the Fermi level it is lowest (0.31) at +1.00 eV.", "The remaining notes are on the crystal's structure and ground state.", "The magnetic order is undecided, since the lowest states are too close to rank with confidence. DFT often gives a metal weak moments that the real one lacks, so this one's may not be real."]}, "run_times": {"this_property": ["Our DFT code, r²SCAN single point with density of states, 2 runs (16 atoms, 128 k-points, 735-point k-mesh for the density of states, spin-polarised): 3.5 to 3.7 min each on 16 vCPUs (AMD EPYC).", "Of these, the runs added for the analysis of the shells (methods run: r²SCAN) used 59 vCPU-minutes.", "Of these, the runs added for the analysis of the Fermi level (methods run: r²SCAN) used 56 vCPU-minutes.", "A calculation may also rest on runs that weren't added for it."]}}